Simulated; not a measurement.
{"formula": "Pt12Si5", "space_group": "I4/m", "property": "relaxed structure and formation energy", "method": {"name": "r²SCAN", "program": "our DFT code", "known_error": "On alloys and other crystals with few anions or none in our tests, it missed measured formation enthalpies by 0.05 eV per atom and volumes by 1.5% on average. Its competing phases and elements may have used one too. Put on one zero, their energies agreed within 0.13 meV per atom in nine of ten, but about one magnetic run in fifty ended in another state."}, "notes": ["A learned potential took the relaxation's first steps, and DFT finished it. No distortion of lower symmetry was looked for, except any that an order of spins or orbitals brings, so the crystal may be unstable against one.", "The values with spin–orbit coupling rest on a further run, with no atom moved. All the others leave it out. In our tests on six compounds, our DFT code and VASP differed by 0.01 eV per atom on average in the coupling's effect on the formation energy.", "The hull is built from a list of measured and predicted phases of these elements, in the same method. Most of those were relaxed by a learned potential and then loosely by DFT, which in a few left the potential's cell as it was.", "In our tests the cohesive energies of 22 transition metals missed by 0.4 eV per atom on average, and a compound carries its elements' errors in proportion.", "The states at the Fermi level are averaged over about 0.1 eV.", "A label such as Pt1 counts that element's sites, in the structure's order.", "The formation energy is relative to fcc Pt and diamond Si.", "A real form can lie above another if it is made at high pressure or temperature. DFT can also misrank two forms, as r²SCAN puts rutile above anatase, and hcp Co above bcc."], "structure": {"cell": {"a": 9.53, "c": 5.527}, "sites": [["Pt", "8h", 0.0552, 0.3674, 0], ["Pt", "16i", 0.1217, 0.8255, 0.2499], ["Si", "2a", 0, 0, 0], ["Si", "8h", 0.1967, 0.5768, 0]], "relaxed_in": "r²SCAN", "before_relaxation": {"source": "a calculated one from the Materials Project", "space_group": "I4/m", "cell": {"a": 9.601, "c": 5.584}, "sites": [["Pt", "8h", 0.0559, 0.367, 0], ["Pt", "16i", 0.1218, 0.8255, 0.2501], ["Si", "2a", 0, 0, 0], ["Si", "8h", 0.1959, 0.5776, 0]]}}, "values": {"formation_energy_eV_per_atom": -0.581, "energy_above_hull_meV_per_atom": 122, "cohesive_energy_eV_per_atom": 5.96, "band_gap_eV": 0.0, "states_at_fermi_level_per_eV_per_atom": 0.35, "unenhanced_sommerfeld_coefficient_mJ_per_K2_per_mol_of_atoms": 0.84, "density_g_per_cm3": 16.42, "volume_Å3_per_atom": 14.76, "magnetic_order": "none", "formation_energy_with_spin_orbit_eV_per_atom": -0.538, "band_gap_with_spin_orbit_eV": 0.0, "states_at_fermi_level_with_spin_orbit_per_eV_per_atom": 0.38, "dimensions_of_bonding": 3, "is_polar": false, "nearest_neighbours_Å": {"Pt–Si": 2.4}, "neighbours": {"Pt1": "4 Si (1 at 2.41, 1 at 2.46 and 2 at 2.84 Å) and 7 Pt at 2.74 to 2.95 Å", "Pt2": "4 Si at 2.40 to 2.83 Å and 8 Pt at 2.76 to 2.95 Å", "Si1": "8 Pt at 2.45 Å [cube]", "Si2": "10 Pt at 2.40 to 2.84 Å"}, "shortest_distances_of_other_pairs_Å": {"Si–Si": 3.97}, "lowest_mixture_of_other_formulas": [{"formula": "Pt5Si2", "space_group": "I4/m", "share_of_atoms": 0.824, "formation_energy_eV_per_atom": -0.69, "structure_is_from": "our own calculations"}, {"formula": "Pt2Si", "space_group": "I4/mmm", "share_of_atoms": 0.176, "formation_energy_eV_per_atom": -0.769, "structure_is_from": "the Materials Project"}], "energy_above_that_mixture_meV_per_atom": 122}, "measured": ["Measured: density 16.11 g/cm³ (β, Ni12P5 type)."], "notes_on_the_results": {"notes": ["Another structure of this formula, one from the Materials Project in space group P4/n, lies 30 meV per atom below the crystal. That structure has a formation energy of −0.612 eV per atom and 14.8 Å³ per atom, and is listed with 68 atoms in its primitive cell. On its own mesh of k-points, that structure's gap is zero in r²SCAN. The Materials Project or the COD lists a sample in that space group.", "The relaxed crystal is itself among the listed phases, one from the Materials Project, and the Materials Project or the COD lists a sample in its space group.", "No lower state came from starting with parallel spins."]}, "run_times": {"relaxation_and_ground_state": ["Our DFT code, r²SCAN single point, 2 runs (17 atoms): 10 s (160 k-points, light settings) and 25 s (32 k-points, spin-polarised) on 4 vCPUs.", "Our DFT code, r²SCAN single point, 3 runs (17 atoms): from 7 s (160 k-points, spin-polarised, light settings) to 11 s (360 k-points) on 16 vCPUs (AMD EPYC), summing to 28 s.", "Our DFT code, r²SCAN relaxation (17 atoms, 160 k-points, 5 steps): 11 s on 16 vCPUs (AMD EPYC).", "Our DFT code, r²SCAN single point with band energies (17 atoms, 160 k-points, bands at 125 k-points): 14 s on 16 vCPUs (AMD EPYC).", "Our DFT code, r²SCAN single point with density of states (17 atoms, 81 k-points, 648-point k-mesh for the density of states): 9 s on 16 vCPUs (AMD EPYC).", "Our DFT code, r²SCAN+SOC single point with density of states (17 atoms, 81 k-points, 648-point k-mesh for the density of states): 38 s on 16 vCPUs (AMD EPYC).", "Together these used 29 vCPU-minutes."]}}